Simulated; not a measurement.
{"formula": "In5Al", "space_group": "Cm", "property": "optical response and colour of a metal", "method": {"name": "r²SCAN", "program": "dft", "known_error": "In our tests on 21 metals, its reflectance near 633 nm missed the measured one by 4 percentage points in the median, but by 19 to 28 in copper, TiN and AuAl₂, and in an earlier test by 38 in VN."}, "notes": ["The spectrum is that of independent particles, without local fields or spin–orbit coupling. The free electrons' damping isn't calculated, but taken as 0.1 eV. The transitions between bands are smeared by 0.1 eV, and their lifetimes, which would smooth peaks and dips, are left out.", "A reflectance is a flat surface's at normal incidence, and the colour is that of its mirror reflection in daylight. They and ε are means over polarisations. The film is free-standing and has that mean ε, and the sunlight is AM1.5G. The sphere is far smaller than the wavelength, and a value for a range is a mean over photon energy.", "The lowest plasmon is taken as the first energy at which ε₁ rises through zero with an ε₂ under 2, or under 5 if that zero is sharp. The strongest peak of energy loss can lie far higher. Over 8 eV ε₁ often grazes zero, so the plasmon can be many eV wide, and another zero could have counted. Its energy hasn't been tested against measurement."], "caution": "The crystal's structure or ground state is in some doubt; see the notes after the results.", "structure": {"cell": {"a": 11.363, "b": 3.142, "c": 8.671, "beta": 102.64}, "sites": [["In", "2a", 0, 0, 0], ["In", "2a", 0.0665, -0.5, 0.3554], ["In", "2a", 0.2715, 0, 0.0766], ["In", "2a", 0.4369, 0, 0.6624], ["In", "2a", 0.7094, 0, 0.7296], ["Al", "2a", 0.8296, 0, 0.3748]], "relaxed_in": "r²SCAN", "starting_structure": "a calculated one from the Alexandria database"}, "values": {"unscreened_plasma_energy_of_free_electrons_eV": 8.29, "least_unscreened_plasma_energy_over_polarisations_eV": 7.41, "polarisation_of_plasmon_and_onset": "in the direction in which the crystal conducts best", "lowest_plasmon_eV": 11.48, "interband_onset_eV": null, "reflectance_percent": {"450 nm": 88, "550 nm": 88, "633 nm": 87, "650 nm": 87}, "permittivity_at_633_nm": {"ε1": -40, "ε2": 21}, "interband_ε2": {"0.5 eV": 162, "0.75 eV": 109, "1 eV": 70, "1.25 eV": 47, "1.5 eV": 36, "2 eV": 19, "3 eV": 5.5, "5 eV": 1.1}, "plasmonic_quality_−ε1/ε2_at_633_nm": 1.9, "colour_CIELAB": {"L*": 95, "a*": 0, "b*": 0, "C*": 0}, "sunlight_absorbed_by_an_opaque_piece_percent": 12, "daylight_through_a_10_nm_film_percent": 13, "width_of_hyperbolic_range_eV": 0.0, "absorption_of_a_small_sphere_in_water_um2_per_um3": {"400 to 700 nm": 4.2, "700 to 1350 nm": 1.2}, "mean_interband_ε2_from_800_to_2500_nm": 79}, "ground_state": {"method": "r²SCAN", "program": "dft", "energy_above_hull_meV_per_atom": 85, "magnetic_order": "none"}, "notes_on_the_results": {"notes": ["The free electrons' plasma energy is 8.29 eV (8.8 at 4° from a, 8.6 along b and 7.4 nearly perpendicular to the ab plane). The plasmon is given for light polarised in the direction in which the crystal conducts best. With the transitions between bands, the lowest plasmon lies at 11.48 eV, where that polarisation's ε₁ rises through zero and ε₂, with the free electrons' part, is 0.12.", "For light polarised in the direction in which the crystal conducts best, the ε₂ of the transitions between bands is already over 1 at 0.3 eV, the lowest energy that is looked at, so no onset is given. A clear window, in which it stays under 1 just above the plasmon, is looked for only where the plasmon lies under 5 eV.", "At 633 nm, depending on the polarisation, the reflectance runs from 84 to 88%, a contrast of 4 points.", "The absorption of a small sphere of it in water has no strong, clear peak between 0.5 and 5 eV, but rises to 76 μm² per μm³ by 5 eV. The sphere's plasmon needs ε₁ near −3.5 and a small ε₂.", "The remaining notes are on the crystal's structure and ground state.", "The crystal's relaxation moved far from the starting structure."]}, "run_times": {"this_property": ["r²SCAN single point with independent-particle optics (6 atoms, 400 k-points, 79 bands, k·p interpolation between the k-points): 3.0 min on 4 vCPUs (Intel Xeon)."]}}